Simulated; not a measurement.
{"property": "adsorption energy", "adsorbate": "APTES", "adsorbate_name": "(3-aminopropyl)triethoxysilane", "adsorbate_formula": "C9H23NO3Si", "surface": "bare TiN(100)", "series": ["Adsorption of APTES on the metals, nitrides and oxides that meet in selective deposition, changing the surface"], "definition": "The energy of the slab with one adsorbate, less those of the relaxed clean slab and the free adsorbate, so that a negative one means binding. It has no zero-point, thermal or spin–orbit term.", "method": "Plane-wave PAW DFT, with a dipole correction and Gaussian smearing of 0.2 eV, extrapolated to none. r²SCAN+rVV10 relaxed the slabs at a cutoff of 570 eV with a shifted 2×2 mesh, and their energies are single points with a shifted 3×3 mesh. rev-vdW-DF2 and vdW-DF2 each relaxed the lowest structure and its references again, with no search of its own (so a looser form may be lower in it) and with the slab scaled to its own lattice, at 510 eV (570 for vdW-DF2). The free adsorbate is in a box, at Γ with 0.01 eV of smearing, relaxed from a conformer that the learned potential OrbMol chose. The DFT code's cutoffs are the middle of a smooth edge, and its single points have its search for lower electronic states. The slab's runs have no spin.", "slab": "The slab was cut from the bulk crystal, with 4 atomic layers. The lowest 2 are held at the bulk's places. Its pattern was then repeated in a wider cell. Its cell has 80 Ti and 80 N, and one adsorbate on one side, which is 0.56 per nm².", "search": "The learned potential PET-MAD with D3 and another learned potential proposed poses from 240 starts and 48 further moves. DFT took a few steps in 10 trials, and went on to relax 2. The search was for the whole molecule, and didn't look for its reactions, whose products may lie much lower. Starts were put in contact, so a barrier may lie between the gas and a structure here.", "known_errors": "Against 5 measured energies of small molecules on RuO₂, IrO₂ and TiN, r²SCAN+rVV10 failed our check. It missed them by 0.47 eV on average (41% of their mean), mostly binding too strongly. The other methods' errors in the energies were 31% in rev-vdW-DF2, 17% in vdW-DF2 and 36% in RPBE. None of those adsorbates had Si. Against the RPA on its own structures, on Cu, Ru, Mo and TiN, r²SCAN+rVV10 bound molecules more strongly by 0.42 eV on average (44%, in 38 cases), and atoms and radicals by 0.45 eV (12%, in 17). rev-vdW-DF2 did so by 21% and 13%. In 70 random cases, two searches that were at least as thorough as this one differed by over 0.05 eV in five (by up to 1.2 eV, or about 50%), and in a sixth only one of them found a minimum with the molecule whole. So a lower structure is missed in a few per cent or more. In 25 cases, 1.3 to 2 times the area moved the energy by 0.02 eV on average (1%), and 0.19 at most. On ten metallic faces two more held layers moved CO's and O's energies by 0.06 eV on average (2%), and by 0.13 at most. ", "in_r²SCAN+rVV10": {"geometry": {"about": "A bond here is a distance within 0.4 Å of the sum of two covalent radii, or 0.3 Å with H.", "binding": "Its N is bonded to 1 Ti of the surface; 2 of its O are each bonded to 1 Ti of the surface.", "bonds_to_the_surface": {"adsorbate N (which had bonds to 1 C and 2 H) to surface Ti (which had 5 N among its neighbours)": {"ang": [2.29], "bond_index_ICOBI": [0.3]}, "adsorbate O (which had bonds to 1 C and 1 Si) to surface Ti (which had 5 N among its neighbours)": {"ang": [2.4, 2.43], "bond_index_ICOBI": [0.16, 0.16]}}, "height_of_its_lowest_N_over_the_outermost_N_and_Ti_ang": 2.3, "its_most_changed_bonds_free_and_adsorbed_ang": {"C–O": [[1.427, 1.469], [1.428, 1.462], [1.424, 1.434]], "Si–O": [[1.631, 1.665], [1.633, 1.655], [1.641, 1.629]], "C–C": [[1.534, 1.55], [1.515, 1.51], [1.513, 1.509], [1.513, 1.509]]}, "largest_move_in_the_slab_but_for_H_ang": {"Ti": 0.09}, "shortest_distance_to_its_periodic_images_ang": 5.87}, "parts_of_the_energy_eV": {"straining_the_slab": 0.15, "straining_the_adsorbate": 0.44, "between_its_periodic_images_without_the_slab": 0.0, "joining_the_two_in_those_shapes": -3.04}, "rVV10's_term_within_the_whole_eV": -1.11, "bader_charges_e": {"net_on_the_adsorbate's_atoms": -0.09, "at_its_closest_bonds_before_and_after": {"adsorbate N (which had bonds to 1 C and 2 H)": [-1.04, -1.12], "adsorbate O (which had bonds to 1 C and 1 Si)": [-1.41, -1.41], "surface Ti (which had 5 N among its neighbours)": [1.84, 1.9]}}, "dipole_of_the_free_adsorbate_debye": 0.58, "work_function_clean_and_covered_eV": [2.79, 1.87], "d_band_centre_of_the_clean_site_from_the_fermi_level_eV": {"Ti": 0.83}, "other_relaxed_structures": [{"binding": "3 of its O are each bonded to 1 Ti of the surface; its Si is bonded to 1 N of the surface.", "closest_bonds": ["adsorbate O (which had bonds to 1 C and 1 Si) to surface Ti (which had 5 N among its neighbours), 2.08 Å"], "energy_from_the_same_zero_eV": -2.32}], "structure": {"about": "In Å, from the slab's nearest atom, with z along the outward normal.", "cell_ang": [[13.359, 0.0, 0.0], [0.0, 13.359, 0.0], [0.0, 0.0, 30.0]], "adsorbate": ["N -0.03 -0.09 2.29", "C 0.69 -1.19 2.95", "C 0.32 -1.45 4.41", "C -1.10 -2.00 4.69", "Si -2.15 -2.74 3.34", "O -2.74 -1.50 2.40", "C -3.73 -0.65 3.07", "C -3.21 0.74 3.32", "O -1.39 -3.85 2.38", "C -0.94 -5.07 3.05", "C 0.51 -4.99 3.45", "O -3.36 -3.49 4.14", "C -4.33 -4.35 3.53", "C -5.66 -3.65 3.36", "H 0.25 0.81 2.67", "H -1.03 -0.19 2.44", "H 0.50 -2.10 2.36", "H 1.76 -0.98 2.86", "H 1.06 -2.17 4.78", "H 0.49 -0.54 4.99", "H -1.73 -1.21 5.11", "H -1.05 -2.74 5.49", "H -4.59 -0.63 2.40", "H -4.03 -1.13 4.00", "H -2.85 1.20 2.40", "H -2.39 0.76 4.05", "H -4.02 1.36 3.72", "H -1.13 -5.87 2.34", "H -1.58 -5.24 3.93", "H 0.68 -4.26 4.24", "H 1.12 -4.73 2.58", "H 0.84 -5.96 3.81", "H -3.95 -4.71 2.56", "H -4.43 -5.22 4.19", "H -6.02 -3.28 4.32", "H -6.39 -4.34 2.94", "H -5.57 -2.80 2.68"], "nearest_atoms_of_the_slab": ["Ti 0.00 0.00 0.00", "N -4.70 -0.67 0.06", "Ti -1.35 -4.00 -0.02", "Ti -2.70 -1.34 -0.02", "N -2.02 -6.02 0.07", "N -2.03 0.68 0.06", "N 0.66 -4.68 0.06", "N -0.68 -2.01 0.05", "Ti 1.33 -2.68 -0.10", "Ti -4.03 -5.35 -0.10", "Ti -4.03 1.34 -0.10", "Ti -5.37 -2.68 -0.10", "Ti -0.01 -6.69 -0.10", "N 2.00 -0.67 0.05", "N 0.66 2.01 0.07", "N -3.37 -3.35 0.05", "N -6.03 -4.68 0.07", "Ti 2.66 -5.35 -0.09", "N -3.35 3.34 0.07", "N -7.36 -2.01 0.07", "Ti -1.35 2.68 -0.09", "Ti -6.70 0.00 -0.10", "Ti -8.03 -4.01 -0.09", "Ti -2.69 -8.02 -0.09", "N 3.32 -3.34 0.07", "N -0.68 -8.68 0.07", "Ti 2.66 1.34 -0.09", "N -4.69 -7.35 0.07"]}}, "as_the_other_functionals_relaxed_it": {"rev-vdW-DF2": {"lattice_longer_by_percent": 0.1, "bond_from_its_N_to_Ti_ang": 2.3}, "vdW-DF2": {"lattice_longer_by_percent": 2.5, "bond_from_its_N_to_Ti_ang": 2.37}}, "orbital_levels_from_the_vacuum_eV": {"about": "An empty level within 1.2 eV of the vacuum is left out.", "r²SCAN+rVV10": {"free_adsorbate": {"highest_filled": -5.63}}}, "runs_below": "They are those on the slab with its adsorbate, and any that ran out of memory. The references' had like inputs, and are left out with their warnings. The first steps were stopped after six on purpose, which the DFT code can call a failure.", "run_times": ["relaxations with a learned potential, and not DFT (197 atoms): 60 s on one shared H100.", "search for poses with the learned potential PET-MAD-S 1.6.0 and D3 (197 atoms): 2,985 s on 16 vCPUs (AMD EPYC).", "r²SCAN+rVV10 first steps from several poses in the DFT code, 3 runs (197 atoms): 1,040 to 2,156 s each on 16 vCPUs (AMD EPYC).", "r²SCAN+rVV10 relaxation, 2 runs (197 atoms): 1,321 to 1,588 s each on 16 vCPUs (AMD EPYC).", "r²SCAN+rVV10 single point, 2 runs (197 atoms): 514 to 843 s each on 32 vCPUs (AMD EPYC, Intel Xeon).", "rev-vdW-DF2 relaxation (197 atoms): 860 s on 16 vCPUs (AMD EPYC).", "rev-vdW-DF2 single point (197 atoms): 196 s on 32 vCPUs (AMD EPYC).", "vdW-DF2 relaxation (197 atoms): 1,553 s on 16 vCPUs (AMD EPYC).", "vdW-DF2 single point (197 atoms): 229 s on 32 vCPUs (AMD EPYC)."]}